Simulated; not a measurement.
{"formula": "Ba2Ho(BO3)2Cl", "space_group": "P2_1/m", "property": "point defect", "of": {"defect": "Mg on Ho's site"}, "method": {"name": "r²SCAN supercell at one k-point, searched from several starting structures in PBEsol, relaxed in VASP, given its energies by single points in our DFT code, corrected for its size, and set against HSE06's band edges", "program": "VASP 6.6.1 for the supercells' structures, with our DFT code for their energies, our DFT code for the band edges and the permittivity, and pydefect 0.10.1 for the correction", "known_error": "Twenty-four acceptors' levels were 0.26 eV from measured ones on average, and mostly too deep, and localised holes were up to 0.8 eV too deep; formation energies were 0.5 eV off for Schottky and Frenkel pairs, nearly all in halides, and a like calculation of neutral oxygen vacancies was 0.8 eV off. All those tests but the oxygen vacancies' had VASP's energies for the supercells, and not our DFT code's. The cells weren't relaxed again in our DFT code, which would usually change the energies only slightly. A capture's relaxation and emission peak are more sensitive to that."}, "notes": ["Charges from +1 to −1 were calculated, in a supercell of 96 atoms whose images lie 12.4 Å apart. There, at one mean-value k-point, away from Γ, VASP relaxed eight defect structures with PBEsol, and then, with r²SCAN, the best at each charge that the defect held. A relaxation stops, often at its first step in the second functional, once it is predicted to gain under 4 meV more in the first or 8 meV in the second, and that gain is counted. One that runs out of steps may have up to 50 meV left. The size correction (after Kumagai and Oba) uses a static permittivity of 9.4 to 12.7 by axis.", "Aligned by the mean electrostatic potential, HSE06's valence-band top lies 0.81 eV below r²SCAN's, and its conduction-band bottom 0.29 eV above r²SCAN's, whose gap is 4.72 eV with the supercell's settings. The 4f electrons of Ho are held in the core, so any band edge, level or trapping that they would bring is left out. Unless it is said below, a deep level stays put while those edges move, so its depth changes by that edge's shift.", "The remaining notes are on the crystal's structure and ground state.", "Ho is calculated as trivalent, with its 4f electrons held in the core, so their moment and levels are left out. Its PAW file is pslibrary's, regenerated with an added f projector that was set by agreement with VASP.", "The gap in r²SCAN is usually too narrow, but the 4f levels that are left out, above all Pr's and Tb's, can really lie inside a wide gap, and make the real one narrower still."], "caution": "Some of these results are doubtful; see the notes after them.", "values": {"host_band_gap_eV": 5.82, "stable_charges": [0, -1], "further_charges_may_be_stable": true, "transition_levels": [{"charges": "0/-1", "above_valence_band_eV": 1.49, "below_conduction_band_eV": 4.32, "kind": "hole localised at the defect"}], "formation_energy_with_fermi_level_at_valence_band_top_eV": {"0": 1.67, "-1": 3.16}, "formation_energy_with_fermi_level_in_mid_gap_eV": 0.25, "growth_for_these_energies": {"favours_the_defect": "most", "chemical_potentials_from_elements_at_0_K_eV": {"Mg": -4.92, "Ho": -8.69}, "in_equilibrium_with": ["O₂ gas at 1000 K and 1 bar", "solid BaCl₂ from the Materials Project", "solid Mg₃(BO₃)₂ from the Materials Project", "solid Ba₂B₅O₉Cl from the Materials Project", "solid Ba₂Mg(BO₃)₂ from the Materials Project"]}, "unpaired_electrons_outside_4f_shells": {"0": 1, "-1": 0}, "capture_of_a_carrier": {"charge_before": 0, "captures": "electron", "zero_phonon_line_eV": 4.32, "relaxation_energy_eV": 1.31, "mean_phonon_energy_meV": 76, "huang_rhys_factor": 17.4, "classical_barrier_to_nonradiative_capture_eV": 1.73, "emission_peak_if_radiative_eV": 3.01, "emission_width_at_300_K_eV": 0.78}}, "structure": {"cell": {"a": 6.412, "b": 5.297, "c": 11.283, "beta": 96.17}, "sites": [["Ba", "2e", 0.0915, 0.25, 0.205], ["Ba", "2e", 0.3433, 0.25, 0.5757], ["Ho", "2e", 0.3484, 0.25, 0.9138], ["B", "2e", 0.6232, 0.25, 0.2733], ["B", "2e", 0.7898, 0.25, 0.9278], ["O", "2e", 0.4761, 0.25, 0.3531], ["O", "2e", 0.9938, 0.25, 0.9075], ["O", "4f", 0.2921, 0.5272, 0.764], ["O", "4f", 0.3255, 0.5303, 0.0649], ["Cl", "2e", 0.8513, 0.25, 0.5869]], "relaxed_in": "r²SCAN", "starting_structure": "a measured one from the Crystallography Open Database"}, "ground_state": {"method": "r²SCAN", "program": "our DFT code", "energy_above_hull_meV_per_atom": 0, "magnetic_order_without_4f_moments": "none"}, "notes_on_the_results": {"notes": ["The formation energies and levels are from single points in our DFT code with r²SCAN, at the same k-point, on the structures that VASP relaxed: the perfect cell's and the defect's at charges of +1, 0 and −1, and also as the trapped hole distorts it. The elements' energies are our DFT code's too, as the chemical potentials are. The structures, the spins, the orbitals that decide which states count and the relaxation that follows a capture are VASP's. So are r²SCAN's own gap and band edges above, and the energy by which the perfect crystal traps a carrier, which therefore compares only roughly with the energies here. Our DFT code holds the 4f electrons of Ho in the core too, with an f projector that was set by agreement with VASP.", "At the level (0/−1) the hole is localised on a pair of O that were 2.39 Å apart. Its energy is taken from the orbital that it empties, in the distorted cell with that orbital filled, since r²SCAN would spread it out, and moves with the valence-band top from r²SCAN to HSE06. It isn't known whether the defect can turn positive, since no starting structure put a second hole into the first one's distortion.", "At a charge of −1, it has 5 O at 2.09 to 2.14 Å, where Ho had 7 O at 2.24 to 2.38 Å (of which 2 O are now 2.63 to 2.66 Å away). At a charge of 0 the defect has the localised hole. It is shared by two O, which close from 2.39 to 2.22 Å and hold 55% and 28% of its orbital.", "At a charge of 0 the defect can capture an electron from the conduction-band bottom, which frees 4.32 eV. The atoms then move, by 4.1 amu^½ Å in mass-weighted distance, and give 1.31 eV to phonons, so the emission peaks at 3.01 eV. Of that relaxation, 0.38 eV is the correction for the cell's size, mostly for the ions' polarisation beyond it. The motion and its forces are only those within the cell. By the forces that set off that motion, the phonons' mean energy is 76 meV, and so the Huang–Rhys factor is 17. That makes the band 0.74 eV wide at half its height in the cold, and 0.78 eV at 300 K. The two states' parabolas cross 1.7 eV up, which is the classical barrier to capture without light. Any error in HSE06's gap passes into these energies. Stiff modes rule the phonons' mean energy, so the Huang–Rhys factor is a lower bound. The electron is taken from its band's edge, though by this method it first traps itself in this crystal, by 0.44 eV, which would lower the zero-phonon line by as much. In our tests in GaN, this method's emission peaks were 0.15 to 0.9 eV too low.", "By this method a hole also traps itself in the perfect crystal, by 0.82 eV, so no more than the rest of its depth binds it to the defect.", "Cl₂ and O₂ are taken as no richer than at 1000 K and 1 bar, and all else is at 0 K. With the Fermi level less than 2.66 eV below the conduction-band bottom its energy is below zero, so it would form until it had pushed the Fermi level back.", "Only the nearest neighbours are listed, so longer bonds may be left out. HSE06 often makes so wide a gap too narrow, by a few tenths of an eV or, in the widest, by over 2 eV, so levels may lie further from one edge or both than is given, and one just inside the true gap may be missed. The edges' error also passes into the formation energies of charged states, and of those with a shallow or localised carrier."]}, "run_times": {"this_property": ["Our DFT code, r²SCAN single point (24 atoms, 24 k-points): 29 s on 4 vCPUs (Intel Xeon).", "Our DFT code, HSE06 single point with band energies (24 atoms, 18 k-points, bands at 1 k-point): 70 s on 16 vCPUs (AMD EPYC).", "Our DFT code, r²SCAN single point with band energies (24 atoms, 64 k-points, bands at 4 k-points): 10 s on 16 vCPUs (AMD EPYC).", "Our DFT code, r²SCAN DFPT Γ-point phonons, permittivity and Born charges with their ground state (24 atoms, 24 k-points): 9.2 min on 16 vCPUs (AMD EPYC).", "pydefect, finite-size charge corrections, 18 runs: 2 to 5 s each on 4 vCPUs, summing to 54 s.", "Our DFT code, r²SCAN single point, 5 runs (96 atoms, 1 k-point): from 15 s (charged cell) to 38 s (spin-polarised) on 16 vCPUs (Intel Xeon), summing to 2.0 min.", "Our DFT code, r²SCAN single point with band energies (24 atoms, 64 k-points, bands at 14 k-points): 18 s on 16 vCPUs (Intel Xeon).", "Its runs, timed or not, include those on the perfect crystal, and any on an element, but not those behind its hull of competing phases."]}}